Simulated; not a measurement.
{"formula": "C4H6N4O3S2", "space_group": "P-1", "property": "orbital make-up of the electronic states", "method": {"name": "r²SCAN+rVV10, with Löwdin's projections of the states", "program": "our DFT code", "known_error": "In our tests on 61 crystals, our DFT code and VASP agreed within 0.05 eV on a centre and 1 point on a share nine times in ten, but another choice of orbitals often changes a share by 10 to 60% of itself, and typically moves a centre by 0.1 eV, or by 0.3 for an early metal's d and 0.7 for a metal's p."}, "notes": ["Our DFT code projects the states on free atoms' orbitals, made orthogonal by Löwdin's method, and our own script averages over energy, so counts and shares are approximate.", "A shell's centre is the mean energy of the middle 80% of its filled states, over all its element's atoms, and its marks are the means around their 10% and 90% points. Its count includes its share of the bonds, so a formally empty shell has one too.", "What a shell has below the lowest energy that is counted, as in the 2s bands of N, O and F, is left out, so its count can be short.", "Energies are from the valence-band top, and states are counted down to −12 eV. A shell may have gaps between its marks, so its centre is a mean and needn't be a level. Weight in a distant band can pull a mark far out, and the centre too.", "The shares of the highest filled and the lowest empty state are means over any states that are degenerate with them. Those within 0.3 eV can differ, since a flatter band nearby can outweigh that state.", "The rest of the states lies in shells that aren't named, such as most elements' outer s, or in no orbital, as between the atoms.", "The remaining notes are on the crystal's structure and ground state.", "In a crystal of molecules, the gap in r²SCAN+rVV10 was typically 35 to 45% narrower than by G₀W₀ in our tests."], "values": {"filled_shells": {"C 2p": {"electrons_per_atom": 2.5, "centre_eV": -5.01, "lower_mark_eV": -9.6, "upper_mark_eV": -1.4}, "H 1s": {"electrons_per_atom": 0.6, "centre_eV": -5.92, "lower_mark_eV": -9.7, "upper_mark_eV": -3.2}, "O 2p": {"electrons_per_atom": 4.7, "centre_eV": -3.15, "lower_mark_eV": -6.7, "upper_mark_eV": -1.0}, "N 2p": {"electrons_per_atom": 3.7, "centre_eV": -4.54, "lower_mark_eV": -9.6, "upper_mark_eV": -0.6}, "S 3p": {"electrons_per_atom": 2.7, "centre_eV": -4.62, "lower_mark_eV": -9.4, "upper_mark_eV": -1.2}}, "shares_within_0.3_eV_of_the_valence_band_top_percent": {"N 2p": 56, "C 2p": 25, "O 2p": 13, "S 3p": 4, "the rest": 2}, "shares_within_0.3_eV_of_the_conduction_band_bottom_percent": {"C 2p": 49, "S 3p": 20, "N 2p": 17, "O 2p": 7, "H 1s": 1, "the rest": 6}, "shares_of_the_highest_filled_state_percent": {"N 2p": 58, "C 2p": 23, "O 2p": 14, "S 3p": 3, "the rest": 1}, "shares_of_the_lowest_empty_state_percent": {"C 2p": 50, "S 3p": 19, "N 2p": 16, "O 2p": 8, "H 1s": 2, "the rest": 6}}, "structure": {"cell": {"a": 5.224, "b": 8.763, "c": 9.163, "alpha": 103.42, "beta": 99.73, "gamma": 99.81}, "sites": [["C", "2i", 0.0789, 0.1637, 0.3272], ["C", "2i", 0.1702, 0.822, 0.4817], ["C", "2i", 0.231, 0.6614, 0.2439], ["C", "2i", 0.4132, 0.6544, 0.1347], ["H", "2i", 0.0485, 0.3573, 0.1104], ["H", "2i", 0.0555, 0.8394, 0.0043], ["H", "2i", 0.3067, 0.5804, 0.0209], ["H", "2i", 0.429, 0.4034, 0.8247], ["H", "2i", 0.4633, 0.8867, 0.3726], ["H", "2i", 0.5076, 0.7736, 0.1298], ["O", "2i", 0.0366, 0.5542, 0.2333], ["O", "2i", 0.3136, 0.0352, 0.1191], ["O", "2i", 0.4988, 0.3201, 0.274], ["N", "2i", 0.0984, 0.2506, 0.064], ["N", "2i", 0.1074, 0.9646, 0.7021], ["N", "2i", 0.2509, 0.9575, 0.5925], ["N", "2i", 0.2984, 0.7962, 0.3641], ["S", "2i", 0.0969, 0.3091, 0.4954], ["S", "2i", 0.2757, 0.1912, 0.1918]], "relaxed_in": "r²SCAN+rVV10", "starting_structure": "a measured one from the Crystallography Open Database"}, "ground_state": {"method": "r²SCAN+rVV10", "program": "our DFT code", "energy_above_hull_meV_per_atom": 236, "magnetic_order": "none"}, "run_times": {"this_property": ["Our DFT code, r²SCAN+rVV10 single point with density of states (38 atoms, 45 k-points, 539-point k-mesh for the density of states): 2.2 min on 16 vCPUs (Intel Xeon)."]}}